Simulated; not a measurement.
{"formula": "Rb2CoTiS4", "space_group": "Fddd", "property": "band gap", "method": {"name": "HSE06, without phonons or spin–orbit coupling", "program": "dft", "known_error": "In our tests on 44 magnetic insulators of 3d metals, HSE06 missed the measured gap, mostly an edge of absorption, by 0.7 eV on average, and was usually too wide."}, "notes": ["Whether the gap is direct is judged in the zone of the magnetic cell, which is twice as large as the crystal's primitive cell and folds its bands.", "HSE06 can open a false gap in a magnetic chalcogenide, pnictide or intermetallic compound of V, Cr, Fe, Co or Ni that is really a metal, or make a real gap far too wide: in one of our tests three times the measured one.", "Excitations within a partly filled d shell can absorb light far below this gap.", "The remaining notes are on the crystal's structure and ground state.", "r²SCAN+rVV10 can choose the wrong magnetic order, or give one to a crystal that really has none."], "values": {"band_gap_eV": 2.83, "gap_type": "direct", "least_direct_gap_eV": 2.83}, "structure": {"origin_choice": 2, "cell": {"a": 5.598, "b": 13.178, "c": 23.651}, "sites": [["Rb", "16g", 0.125, 0.125, 0.448], ["Co", "8a", 0.125, 0.125, 0.125], ["Ti", "8b", 0.125, 0.125, 0.625], ["S", "32h", 0.1275, 0.2782, 0.3223]], "relaxed_in": "r²SCAN+rVV10", "starting_structure": "a calculated one from the Alexandria database"}, "ground_state": {"method": "r²SCAN+rVV10", "program": "dft", "energy_above_hull_meV_per_atom": 0, "band_gap_eV": 1.24, "magnetic_order": "antiferromagnetic"}, "run_times": {"this_property": ["HSE06 single point with band energies (32 atoms, 10 k-points, bands at 7 k-points, spin-polarised): 2.0 min on 32 vCPUs (Intel Xeon)."]}}